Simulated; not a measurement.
{"formula": "SrF2", "space_group": "Fm-3m", "property": "relaxed structure and ground state", "method": {"name": "vdW-DF3-opt2", "program": "VASP 6.6.1", "in_general": "The crystal is relaxed with density functional theory in VASP, a plane-wave PAW code, using vdW-DF3-opt2, a nonlocal van der Waals functional, with spin. DFT starts from a learned potential's guess (PET-MAD or PET-OMat) where that lies near the starting structure, and from the starting structure too where the guess goes far. A few collinear magnetic orders are tried wherever a moment survives, and the relaxation keeps the starting symmetry unless such an order lowers it. All this is at 0 K, for perfectly ordered crystals, without zero-point energy, spin–orbit coupling or a Hubbard U. VASP gives the energies, forces and stresses, and our own optimiser moves the atoms and the cell, with the stress corrected for the finite cutoff."}, "structure": {"cell": {"a": 5.787}, "sites": [["Sr", "4a", 0, 0, 0], ["F", "8c", 0.25, 0.25, 0.25]], "relaxed_in": "vdW-DF3-opt2", "starting_structure": "a measured one from the Crystallography Open Database", "before_relaxation": {"space_group": "Fm-3m", "cell": {"a": 5.8}, "sites": [["Sr", "4a", 0, 0, 0], ["F", "8c", 0.25, 0.25, 0.25]]}}, "values": {"volume_Å3_per_atom": 16.15, "density_g_per_cm3": 4.31, "formation_energy_eV_per_atom": -4.119, "band_gap_eV": 6.71, "least_direct_gap_eV": 6.82, "magnetic_order": "none"}, "measured": ["Measured at an unlisted temperature: a = 5.800 Å (Wyckoff, Crystal Structures, volume 1, 1963; COD 9009043). The relaxed volume is 0.7% smaller."], "notes_on_the_results": {"notes": ["Relaxed SrF₂: space group Fm-3m, 3 atoms in the primitive cell, 16.15 Å³ per atom, 4.31 g/cm³", "Neighbours: Sr has 8 F at 2.51 Å [SrF₈ cube]. F has 4 Sr at 2.51 Å.", "Formation energy: −4.119 eV per atom, from fcc Sr (space group Fm-3m) and F₂ molecules.", "Magnetism: no moments survive from a start with parallel spins.", "Band gap (vdW-DF3-opt2): 6.71 eV, indirect, from X to Γ. The least direct gap is 6.82 eV, at Γ."]}, "run_times": {"this_calculation": ["VASP, vdW-DF3-opt2 single point, 2 runs (3 atoms): 14 s (432 k-points) and 16 s (5×5×5 k-mesh, spin-polarised, light settings) on 16 vCPUs.", "The learned potential PET-OMat, finite-difference Hessian to precondition DFT's relaxation (3 atoms): 12 s on 4 vCPUs (AMD EPYC).", "VASP, vdW-DF3-opt2 relaxation (3 atoms, 5×5×5 k-mesh, 2 steps): 22 s on 16 vCPUs (AMD EPYC).", "VASP, vdW-DF3-opt2 single point with band energies (3 atoms, 6×6×6 k-mesh, bands at 51 k-points): 20 s on 16 vCPUs (AMD EPYC).", "Together these used 20 vCPU-minutes."]}}